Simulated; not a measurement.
{"formula": "Rb2KAmCl6", "space_group": "R-3m", "property": "refractive index and optical absorption", "method": {"name": "r²SCAN+rVV10 by independent particles, moved to HSE06's gap, without excitons, local fields, phonons or spin–orbit coupling", "program": "dft", "known_error": "We have no test on magnets, and in our tests on 54 other crystals with direct gaps over 1.2 eV, it missed the refractive index measured below the gap by 3% on average."}, "notes": ["Spin–orbit coupling, which is left out, splits a partly filled f shell, and may change the gap and this spectrum markedly.", "The onsets share the error of HSE06's gap. We have no test on such magnets, and in our tests on four magnetic dioxides of actinides HSE06 missed the measured gap by 0.3 eV on average.", "Coordinates of k are in the reciprocal axes of the conventional cell.", "The remaining notes are on the crystal's structure and ground state.", "Nearly all the compounds of Am from which the hull is built are copies of like elements' compounds, so a missing competing phase is likelier than usual.", "A partly filled 5f shell has several states in r²SCAN, and a calculation can end in one that is up to 0.1 eV per atom above the lowest, with another gap and another ranking of the magnetic orders. An order of the 5f electrons can distort a crystal far more here than it really does: in our tests it strained a cubic one by 3.5%. In our tests against measurement, r²SCAN bound trivalent americium too weakly, by about 0.8 eV for each Am atom, and tetravalent by 0.4. So it can make americium divalent where it really isn't.", "The ground state's moments on americium are the spins alone, without the orbital moments that spin–orbit coupling brings. In trivalent americium, the usual kind, the orbital moment cancels the spin, so americium may really have no moment.", "r²SCAN puts the filled 5f levels of americium too high and the empty ones too low, so the real gap may be much wider than r²SCAN's, as it was by 1.5 to 2 eV in our tests of three dioxides.", "With spin–orbit coupling a gap in r²SCAN+rVV10 is usually too narrow, so it needn't be nearer the real one than the gap without.", "r²SCAN+rVV10 can choose the wrong magnetic order, or give one to a crystal that really has none."], "caution": "Some of these results are doubtful; see the notes after them.", "values": {"refractive_index_at_long_wavelengths": 1.54, "electronic_permittivity": 2.37, "refractive_index_at_589_nm": 1.56, "refractive_index_at_589_nm_by_polarisation": {"across c": 1.56, "along c": 1.55}, "birefringence_at_long_wavelengths": 0.009, "birefringence_at_589_nm": 0.01, "abbe_number": 49, "onset_of_direct_absorption_at_1_per_μm_eV": 4.96, "onset_above_band_gap_eV": 1.89, "onset_of_direct_absorption_at_10_per_μm_eV": 6.71, "direct_absorption_at_589_nm_per_μm": 0, "efficiency_of_an_ideal_solar_cell_0.5_μm_thick_by_direct_absorption_percent": 0.5}, "structure": {"cell": {"a": 7.643, "c": 21.355}, "sites": [["Rb", "6c", 0, 0, 0.2181], ["K", "3a", 0, 0, 0], ["Am", "3b", 0, 0, 0.5], ["Cl", "18h", 0.1638, 0.8362, 0.0971]], "relaxed_in": "r²SCAN+rVV10", "starting_structure": "a guess, made by putting other elements into another crystal's structure, with its cell estimated from like compounds, by learned potentials and a fit to DFT's volumes"}, "ground_state": {"method": "r²SCAN+rVV10", "program": "dft", "energy_above_hull_meV_per_atom": 83, "magnetic_order": "ferromagnetic", "kind_of_order_is_decided_in_this_method": false}, "notes_on_the_results": {"notes": ["Every transition is moved up by 2.42 eV, which makes the least direct gap 3.12 eV, as in HSE06. The band gap in HSE06 is 3.07 eV, and without phonons nothing is absorbed between the two.", "The transition across r²SCAN+rVV10's least direct gap, at the zone-boundary point k = (0, 0, 1.5), is forbidden or nearly so: its Kane energy 2|p|²/m is under 0.01 eV. No transition at that point up to 3.0 eV higher has a mean Kane energy of 1 eV.", "Direct absorption that is under 1 per μm, but can still matter in a thick piece, begins at the least direct gap of 3.12 eV.", "Some polarisation reaches 1 per μm at 3.19 eV, and each has done so by 4.95 eV. But they don't all reach it at once until 5.58 eV. By axis, it is first reached at 4.95 eV across c and 3.19 eV along c.", "Up to 10 eV, the mean ε₂, smoothed by 0.1 eV, has peaks of 0.85 at 6.9 eV and 0.93 at 7.6 eV.", "Sunlight (AM1.5G) offers 1.5 mA/cm² above the band gap of 3.07 eV, of which a film 500 nm thick on a mirror, with no reflection at its front, absorbs 0.2. With only the radiative loss of a perfect absorber with that gap, a film's efficiency would be 0.5%. That is as uncertain as the absorption near the edge.", "The shift exceeds the gap that it corrects, so the strength of the absorption near the edge is uncertain. Where that absorption is strong, the index is uncertain too, even at long wavelengths. In a magnet one shift for all transitions is crude, and those within an ion's own shell, which colour many such crystals, are missing. With Am, spin–orbit coupling could lower the edge by anything from almost nothing to about 1.2 eV, and no value from this spectrum is corrected for that. If p, d or f levels of Am form a band edge, spin–orbit coupling mixes them, which can brighten a weak or forbidden transition, though not one that parity forbids, and can shrink the spread between polarisations. r²SCAN+rVV10 misplaces the f levels of Am, so the transitions from or to them are unreliable.", "The remaining notes are on the crystal's structure and ground state.", "The crystal's relaxation began in space group Fm-3m with 10 atoms in the primitive cell, and didn't keep that symmetry.", "The magnetic order is undecided, since the lowest states are too close to rank with confidence. The spins lie 7.6 Å or more apart and hardly couple, so they would be paramagnetic at all but the lowest temperatures."]}, "run_times": {"this_property": ["HSE06 single point with band energies, 2 runs (10 atoms, 25 k-points, bands at 3 k-points, spin-polarised): 98 s to 3.0 min each on 16 vCPUs (Intel Xeon).", "PBEsol+U single point, 4 runs (10 atoms, 2×2×2 k-mesh, spin-polarised): 10 to 79 s each on 4 vCPUs (Intel Xeon), summing to 2.0 min.", "PBEsol+U search for the lowest filling of the orbitals (10 atoms, 2×2×2 k-mesh, spin-polarised, light settings): 2.3 min on 4 vCPUs (Intel Xeon).", "r²SCAN+rVV10 single point with independent-particle optics, 2 runs (10 atoms, 100 k-points, spin-polarised): 2.4 min (1 k-point for the optics, 30 empty bands) and 15 min (74 empty bands, k·p interpolation between the k-points) on 4 vCPUs (Intel Xeon).", "Together these used 2.7 vCPU-hours."]}}